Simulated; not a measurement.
{"formula": "BaZn3Al2", "space_group": "Cmcm", "property": "plasma frequency and Fermi velocity", "method": {"name": "r²SCAN", "program": "The DFT code and BoltzTraP2 26.3.1", "known_error": "In our tests on 28 metals, its plasma frequencies missed the measured ones by 13% in the median and were mostly too high, most of all in the magnets Fe and FeSn, at 1.7 and 2.6 times the measured."}, "notes": ["BoltzTraP2 interpolated the bands from 2484 irreducible k-points. The sums over the Fermi surface are at 300 K, without spin–orbit coupling. The plasma frequency is Drude's, unscreened. All electrons are taken to have one mean free path λ, which isn't calculated. Correlations that make electrons heavier are left out."], "values": {"plasma_frequency_eV": 3.52, "rms_fermi_velocity_1e5_m_per_s": 5.98, "resistivity_times_mean_free_path_1e-16_ohm_m2": 25.2, "lowest_plasma_frequency_eV": 3.14, "highest_plasma_frequency_eV": 4.11, "resistivity_times_mean_free_path_along_best_axis_1e-16_ohm_m2": 19.2, "resistivity_times_mean_free_path_along_worst_axis_1e-16_ohm_m2": 31.4}, "structure": {"cell": {"a": 10.789, "b": 8.34, "c": 5.466}, "sites": [["Ba", "4c", 0, 0.163, 0.25], ["Zn", "4c", 0, 0.584, 0.25], ["Zn", "8g", 0.1863, 0.7778, 0.25], ["Al", "8e", 0.2956, 0, 0]], "relaxed_in": "r²SCAN", "starting_structure": "a calculated one from the Alexandria database"}, "ground_state": {"method": "r²SCAN", "program": "dft", "energy_above_hull_meV_per_atom": 23, "magnetic_order": "none"}, "notes_on_the_results": {"notes": ["The plasma frequency is 4.11 eV along c, 3.23 along b and 3.14 along a, with a root mean square of 3.52. On their own k-mesh, these sums have 0.27 states per eV and atom at the Fermi level.", "The resistivity times λ is 19.2 × 10⁻¹⁶ Ω m² along c, 28.6 along b and 31.4 along a, with a harmonic mean of 25.2."]}, "run_times": {"this_property": ["r²SCAN single point with band energies, 10 runs (12 atoms, 192 k-points): from 9 s (bands at 58 k-points) to 60 s (bands at 1,242 k-points) on 16 vCPUs (AMD EPYC), summing to 4.9 min.", "BoltzTraP2, band interpolation and Boltzmann transport, 5 runs (12 atoms, 6 bands): from 5 s (58 irreducible k-points) to 45 s (2,484 irreducible k-points) on 4 vCPUs (AMD EPYC), summing to 71 s.", "Together these used 83 vCPU-minutes."]}}